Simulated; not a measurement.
{"formula": "La2Si2O7", "space_group": "P1", "property": "piezoelectric response", "method": {"name": "r²SCAN, from the Berry phases and stresses of strained cells, the Born charges and the vibrations at Γ, at 0 K", "program": "dft", "known_error": "In our tests of r²SCAN on three crystals like wurtzite, d₃₃ was 2 to 20% from the measured one, and a soft crystal's coefficients, or those whose electrons' and atoms' parts largely cancel, can be much further off."}, "notes": ["The coefficients are the independent ones of one domain, in Voigt's notation, with x along a and y in the plane of a and b. e is for a held strain, and d for a free crystal.", "The remaining notes are on the crystal's structure and ground state.", "The gap in r²SCAN is typically 20 to 30% too narrow, by our tests."], "caution": "The crystal's structure or ground state is in some doubt; see the notes after the results.", "structure": {"cell": {"a": 6.768, "b": 6.952, "c": 6.988, "alpha": 63.68, "beta": 88.03, "gamma": 88.82}, "sites": [["La", "1a", 0, 0, 0], ["La", "1a", 0.0624, 0.5271, 0.481], ["La", "1a", 0.3081, 0.003, 0.4921], ["La", "1a", 0.5745, 0.4412, 0.8538], ["Si", "1a", 0.1111, 0.4818, 0.9661], ["Si", "1a", 0.4614, 0.8725, 0.0539], ["Si", "1a", 0.5766, 0.4371, 0.3561], ["Si", "1a", 0.8082, 0.0183, 0.497], ["O", "1a", 0.0267, 0.6077, 0.0987], ["O", "1a", 0.2397, 0.6227, 0.7421], ["O", "1a", 0.2565, 0.2794, 0.0967], ["O", "1a", 0.3138, 0.9631, 0.857], ["O", "1a", 0.3205, 0.8202, 0.2652], ["O", "1a", 0.3667, 0.3552, 0.4779], ["O", "1a", 0.5556, 0.6257, 0.107], ["O", "1a", 0.6385, 0.0407, 0.01], ["O", "1a", 0.6437, 0.8488, 0.6441], ["O", "1a", 0.6755, 0.2317, 0.3233], ["O", "1a", 0.7085, 0.5079, 0.4982], ["O", "1a", 0.9316, 0.3906, 0.874], ["O", "1a", 0.9541, 0.9165, 0.3747], ["O", "1a", 0.9636, 0.1155, 0.6073]], "relaxed_in": "r²SCAN", "starting_structure": "a guess, made by putting other elements into another crystal's structure, and relaxing or resizing it with learned potentials"}, "values": {"largest_longitudinal_e_C_per_m2": 0.69, "largest_longitudinal_d_pC_per_N": 4.3, "largest_shear_d_pC_per_N": 6.4, "size_of_hydrostatic_d_pC_per_N": 2.6, "largest_longitudinal_g_mV_m_per_N": 37.7, "largest_thickness_coupling_k2_percent": 2.1, "largest_shear_thickness_coupling_k2_percent": 1.9, "largest_clamped_film_e31f_C_per_m2": 0.44, "largest_harvesting_figure_GPa": 1.7, "e_C_per_m2": {"e11": 0.1, "e12": 0.0, "e13": 0.16, "e14": -0.06, "e15": 0.1, "e16": -0.01, "e21": -0.08, "e22": 0.17, "e23": 0.41, "e24": 0.04, "e25": 0.11, "e26": 0.18, "e31": -0.07, "e32": 0.16, "e33": 0.42, "e34": 0.24, "e35": -0.08, "e36": 0.05}, "d_pC_per_N": {"d11": 0.3, "d12": -0.8, "d13": 1.2, "d14": -1.4, "d15": 2.3, "d16": 0.0, "d21": -1.1, "d22": 0.4, "d23": 2.5, "d24": 0.5, "d25": 3.1, "d26": 4.2, "d31": -1.1, "d32": 0.8, "d33": 2.0, "d34": 4.1, "d35": -1.4, "d36": 1.1}}, "ground_state": {"method": "r²SCAN", "program": "dft", "energy_above_hull_meV_per_atom": 18, "magnetic_order": "none"}, "notes_on_the_results": {"notes": ["Elastic constants, with the atoms free and no field: C₁₁ = 258, C₁₂ = 82.0, C₁₃ = 78.1, C₂₂ = 200, C₂₃ = 91.0, C₃₃ = 200, C₄₄ = 57.1, C₅₅ = 44.0 and C₆₆ = 49.9 GPa, among others.", "The longitudinal e is largest in size along (x, y, z) = (0.09, 0.50, 0.86), at +0.69 C/m². Of that, −0.02 comes from the electrons with the atoms held, and +0.71 from the atoms' shifts.", "A plate's most nearly longitudinal thickness vibration has a coupling k² of up to 2.1%, with the plate's normal along (x, y, z) = (0.14, 0.56, 0.82). Along it, the static permittivity with the cell held is 12.4, and the stiffness against stretching is 195 GPa. A shear thickness vibration's k² is up to 1.9%, with the normal along (x, y, z) = (−0.49, 0.66, 0.57). Its motion is along (x, y, z) = (0.70, −0.08, 0.71), with an e of 0.37 C/m² in size and a stiffness at zero field of 68.1 GPa. The static permittivity along that normal is 11.6.", "In a film that its substrate holds in the plane, the transverse coefficient e₃₁,f, which is the charge on its faces for a stretch in the plane, is up to 0.44 C/m² in size, with the film's normal along (x, y, z) = (0.12, 0.57, 0.81). With that normal, e₃₁,f is −0.44 C/m² for a stretch along (x, y, z) = (0.92, −0.37, 0.12), against −0.06 for one across that. Of the −0.44, +0.11 comes from the electrons with the atoms held, and −0.55 from the atoms' shifts. The harvesting figure e₃₁,f²/ε is up to 1.7 GPa, with the normal along (x, y, z) = (0.10, 0.56, 0.82), where the film's relative permittivity is 12.6.", "In size, the largest longitudinal d is 4.3 pC/N, along (x, y, z) = (0.18, 0.54, 0.82). The largest voltage coefficient g of a plate with electrodes on its faces, which is d over the free crystal's permittivity, both along its normal, is 37.7 mV m/N, along (x, y, z) = (0.12, 0.55, 0.83). The largest shear coefficient of any cut is 6.4 pC/N in size, with the field along (x, y, z) = (−0.27, 0.83, 0.48), and the shear in a plane that contains the field. The hydrostatic coefficient, which is the polarisation that an equal pressure on all sides gives, is 2.6 pC/N in size.", "The remaining notes are on the crystal's structure and ground state.", "The crystal lies 18 meV per atom above another structure of this formula, in space group P4_1."]}, "run_times": {"this_property": ["r²SCAN DFPT Γ-point phonons, permittivity and Born charges with their ground state (22 atoms, 36 k-points, further k-points of its own for the field's response): 75 s on 16 vCPUs (AMD EPYC).", "r²SCAN single point with Berry-phase polarisation, 13 runs (22 atoms, 4×4×4 k-mesh): 31 to 51 s each on 16 vCPUs (AMD EPYC), summing to 8.0 min.", "Together these used 2.5 vCPU-hours."]}}